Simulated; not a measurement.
{"formula": "Na3Cd2AuO6", "space_group": "C2/m", "property": "Mössbauer parameters", "of": {"nucleus": "197Au"}, "method": {"name": "r²SCAN", "program": "dft", "known_error": "Those of linear gold(I) were 11 to 38% too small, and those of square-planar gold(III) up to 1.9 mm/s off, most of all where the measured one is near zero."}, "notes": ["Spin–orbit coupling is left out, which can move the gradients at and beside Au. In our tests it moved some heavy elements' by next to nothing, and Bi's in Bi₂Se₃ by over half.", "The remaining notes are on the crystal's structure and ground state.", "The gap of an oxide of Zn, Cd, In or tetravalent Sn in r²SCAN is often half the real one."], "values": {"sites": {"Au": {"isomer_shift_mm_per_s": null, "quadrupole_splitting_mm_per_s": -0.27, "Vzz_1e21_V_per_m2": -2.58, "asymmetry": 0.06, "Vzz_axis": "towards a neighbouring O"}}}, "structure": {"cell": {"a": 5.71, "b": 9.835, "c": 5.688, "beta": 110.12}, "sites": [["Na", "2a", 0, 0, 0], ["Na", "4g", 0, 0.3359, 0], ["Cd", "4h", 0, 0.1669, 0.5], ["Au", "2d", 0, 0.5, 0.5], ["O", "4i", 0.276, 0, 0.7098], ["O", "8j", 0.2191, 0.3523, 0.7182]], "relaxed_in": "r²SCAN", "starting_structure": "a calculated one from the Alexandria database"}, "ground_state": {"method": "r²SCAN", "program": "dft", "energy_above_hull_meV_per_atom": 0, "magnetic_order": "none"}, "notes_on_the_results": {"notes": ["The parameters are for atoms at rest. Velocities are for the γ ray of 77.3 keV. The splitting has the sign of eQVzz, for the ground level's tabulated quadrupole moment Q of +547 mb (Stone, IAEA, INDC(NDS)-0833, 2021).", "At Au the isomer shift comes out as +1.23 mm/s.", "By Löwdin's projections in the DFT code, Au's d orbitals hold 8.58 electrons, and dxy + dx²−y² − (dxz + dyz)/2 − dz² is 0.00, with z along the axis of Vzz. These counts move charge from anions to cations, so they compare only between sites with like neighbours, and to about 0.03 electron. A positive imbalance makes Vzz more positive, but uneven p orbitals, which aren't counted, often outweigh it.", "The isomer shift is against a source in Pt, from the density at the nucleus by a straight line that is fitted to the measured shifts of 12 sites. It misses those by nearly a fifth of their range, so the shift isn't given as a value."]}, "run_times": {"this_property": ["r²SCAN single point with electric field gradients (12 atoms, 256 k-points): 18 s on 4 vCPUs (Intel Xeon).", "r²SCAN single point (12 atoms, 256 k-points): 24 s on 4 vCPUs (Intel Xeon).", "Together these used 2.8 vCPU-minutes."]}}